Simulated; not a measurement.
{"formula": "SrZnIn4", "space_group": "Cmcm", "property": "relaxed structure and formation energy", "method": {"name": "r²SCAN", "program": "dft", "known_error": "On alloys and other crystals with few anions or none in our tests, it missed measured formation enthalpies by 0.05 eV per atom and volumes by 1.5% on average. Its competing phases and elements may have used any of our builds. Put on one zero, their energies agreed within 0.13 meV per atom in nine of ten, but about one magnetic run in fifty ended in another state."}, "notes": ["A learned potential took the relaxation's first steps, and DFT finished it. No distortion of lower symmetry was looked for, except any that an order of spins or orbitals brings, so the crystal may be unstable against one.", "The hull is built from a list of measured and predicted phases of these elements, in the same method. Most of those were relaxed by a learned potential and then loosely by DFT, which in a few left the potential's cell as it was.", "The states at the Fermi level are averaged over about 0.1 eV.", "A label such as In1 counts that element's sites, in the structure's order.", "The formation energy is relative to fcc Sr (ferromagnetic in r²SCAN, unlike the real metal; the moments lower that metal by about 8 meV per Sr atom), hcp Zn and tetragonal In."], "caution": "Some of these results are doubtful; see the notes after them.", "structure": {"cell": {"a": 4.594, "b": 17.826, "c": 7.532}, "sites": [["Sr", "4c", 0, 0.3811, 0.25], ["Zn", "4c", 0, 0.7296, 0.25], ["In", "4a", 0, 0, 0], ["In", "4c", 0, 0.5706, 0.25], ["In", "8f", 0, 0.1805, 0.0513]], "relaxed_in": "r²SCAN", "before_relaxation": {"source": "a calculated one from the Alexandria database", "space_group": "P2_1/m", "cell": {"a": 4.638, "b": 7.65, "c": 9.236, "beta": 103.74}, "sites": [["Sr", "2e", 0.3778, 0.25, 0.7594], ["Zn", "2e", 0.7281, 0.25, 0.4585], ["In", "2a", 0, 0, 0], ["In", "2e", 0.5673, 0.25, 0.1395], ["In", "4f", 0.1805, 0.0509, 0.3603]]}}, "values": {"formation_energy_eV_per_atom": -0.311, "energy_above_hull_meV_per_atom": 43, "cohesive_energy_eV_per_atom": 2.45, "band_gap_eV": 0.0, "states_at_fermi_level_per_eV_per_atom": 0.33, "unenhanced_sommerfeld_coefficient_mJ_per_K2_per_mol_of_atoms": 0.77, "density_g_per_cm3": 6.59, "volume_Å3_per_atom": 25.7, "magnetic_order": "none", "dimensions_of_bonding": 3, "is_polar": false, "nearest_neighbours_Å": {"Zn–In": 2.78, "In–In": 2.99, "Sr–In": 3.38}, "neighbours": {"Sr": "13 In at 3.38 to 3.88 Å and 2 Zn at 3.55 Å", "Zn": "7 In (2 at 2.78, 1 at 2.83 and 4 at 2.88 Å) and 2 Sr at 3.55 Å", "In1": "6 In (4 at 3.23 and 2 at 3.24 Å) and 4 Sr at 3.65 Å", "In2": "1 Zn at 2.83 Å, 8 In (4 at 3.23 and 4 at 3.37 Å) and 3 Sr (1 at 3.38 and 2 at 3.86 Å) [cuboctahedron]", "In3": "3 Zn (1 at 2.78 and 2 at 2.88 Å), 6 In at 2.99 to 3.47 Å and 3 Sr (2 at 3.41 and 1 at 3.88 Å) [distorted cuboctahedron]"}, "lowest_mixture_of_other_formulas": [{"formula": "SrZnIn3", "space_group": "I4mm", "share_of_atoms": 0.504, "formation_energy_eV_per_atom": -0.421, "structure_is_from": "the Materials Project"}, {"formula": "SrIn6", "space_group": "P4/nbm", "share_of_atoms": 0.425, "formation_energy_eV_per_atom": -0.297, "structure_is_from": "Alexandria"}, {"formula": "Sr4Zn51", "space_group": "R-3", "share_of_atoms": 0.071, "formation_energy_eV_per_atom": -0.219, "structure_is_from": "the Materials Project"}], "energy_above_that_mixture_meV_per_atom": 43}, "notes_on_the_results": {"notes": ["The crystal's relaxation began in space group P2_1/m with 12 atoms in the primitive cell, and ended within 0.03 Å of the higher symmetry of space group Cmcm.", "Another structure of this formula, one from Alexandria in space group P2_1/m, lies 1 meV per atom above the crystal, which counts as a tie, and has nearly the same volume.", "No moments survive from a start with parallel spins."]}, "run_times": {"relaxation_and_ground_state": ["The learned potential PET-MAD, first guess at the structure, which DFT may not use (12 atoms): 14 s on 4 vCPUs (AMD EPYC).", "r²SCAN single point, 2 runs (12 atoms): 16 s (112 k-points, light settings) and 19 s (36 k-points, spin-polarised) on 4 vCPUs (AMD EPYC).", "r²SCAN single point (12 atoms, 112 k-points, spin-polarised, light settings): 12 s on 16 vCPUs (AMD EPYC).", "r²SCAN relaxation, 2 runs (12 atoms): 22 s (128 k-points, 7 steps) and 25 s (330 k-points, 5 steps) on 16 vCPUs (AMD EPYC).", "r²SCAN single point with band energies (12 atoms, 162 k-points, bands at 240 k-points): 19 s on 16 vCPUs (AMD EPYC).", "Together these used 24 vCPU-minutes."]}}